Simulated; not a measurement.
{"formula": "Tl2PdF4", "space_group": "I4/mmm", "property": "refractive index and optical absorption", "method": {"name": "r²SCAN by independent particles, moved to HSE06's gap, without excitons, local fields, phonons or spin–orbit coupling", "program": "dft", "known_error": "We have no test on magnets, and in our tests on 54 other crystals with direct gaps over 1.2 eV, it missed the refractive index measured below the gap by 3% on average."}, "notes": ["In a magnet one shift for all transitions is crude, and those within an ion's own shell, which colour many such crystals, are missing. With Tl, spin–orbit coupling could lower the edge by anything from almost nothing to about 1.2 eV, and no value from this spectrum is corrected for that. If p, d or f levels of Tl form a band edge, spin–orbit coupling mixes them, which can brighten a weak or forbidden transition, though not one that parity forbids, and can shrink the spread between polarisations.", "Spin–orbit coupling, which is left out, may change the gap and this spectrum.", "The onsets share the error of HSE06's gap. In our one test on a magnet of a 4d or 5d metal HSE06's gap was about 2 eV wider than the measured one, and in 44 magnetic insulators of 3d metals it missed by 0.7 eV on average.", "The remaining notes are on the crystal's structure and ground state.", "r²SCAN can choose the wrong magnetic order, or give one to a crystal that really has none."], "caution": "Some of these results are doubtful; see the notes after them.", "values": {"refractive_index_at_long_wavelengths": 1.99, "electronic_permittivity": 3.94, "refractive_index_at_589_nm": 2.08, "refractive_index_at_589_nm_by_polarisation": {"across c": 2.14, "along c": 1.97}, "birefringence_at_long_wavelengths": 0.103, "birefringence_at_589_nm": 0.167, "abbe_number": 12, "onset_of_direct_absorption_at_1_per_μm_eV": 3.51, "onset_above_band_gap_eV": 0.19, "onset_of_direct_absorption_at_10_per_μm_eV": 3.54, "direct_absorption_at_589_nm_per_μm": 0, "efficiency_of_an_ideal_solar_cell_0.5_μm_thick_by_direct_absorption_percent": 1.1}, "structure": {"cell": {"a": 4.296, "c": 13.685}, "sites": [["Tl", "4e", 0, 0, 0.3529], ["Pd", "2a", 0, 0, 0], ["F", "4c", 0, 0.5, 0], ["F", "4e", 0, 0, 0.1578]], "relaxed_in": "r²SCAN", "starting_structure": "a guess, made by putting other elements into another crystal's structure, and relaxing or resizing it with learned potentials"}, "ground_state": {"method": "r²SCAN", "program": "dft", "energy_above_hull_meV_per_atom": 26, "magnetic_order": "antiferromagnetic"}, "notes_on_the_results": {"notes": ["Every transition is moved up by 1.55 eV, which makes the least direct gap 3.51 eV, as in HSE06. The band gap in HSE06 is 3.32 eV, and without phonons nothing is absorbed between the two.", "The transition across r²SCAN's least direct gap is weak: its Kane energy 2|p|²/m is 0.48 eV, as a mean over polarisations (0.71 across c and 0.00 along c). The first transition at that point whose mean Kane energy is 1 eV or more lies 0.30 eV higher. But absorption is strong just above that gap, so the transition across the least direct gap doesn't describe the edge.", "Some polarisation reaches 1 per μm at 3.51 eV, and at 3.71 eV all of them do, a spread of 0.20 eV. By axis, it is first reached at 3.51 eV across c and 3.71 eV along c.", "Up to 11 eV, the mean ε₂, smoothed by 0.1 eV, has 5 peaks, of which the lowest in energy and the most prominent are 5.3 at 3.7 eV, 2.4 at 5.4 eV, 4.7 at 7.5 eV and 4.0 at 9.8 eV.", "The order of its spins splits polarisations that the given structure makes alike, so the spread of the onsets is unsure, and the birefringence may owe something to that order.", "The remaining notes are on the crystal's structure and ground state.", "Without a U, the gap in r²SCAN of a compound with moments on an open d shell can be several times too narrow."]}, "run_times": {"this_property": ["HSE06 single point with band energies (14 atoms, 36 k-points, bands at 8 k-points, spin-polarised): 36 s on 16 vCPUs (Intel Xeon).", "r²SCAN single point with independent-particle optics (14 atoms, 144 k-points, 36-point k-mesh for the optics, 133 bands, k·p interpolation between the k-points, spin-polarised): 36 s on 16 vCPUs (Intel Xeon).", "r²SCAN single point with independent-particle optics (14 atoms, 144 k-points, 1 k-point for the optics, 32 empty bands, spin-polarised): 32 s on 16 vCPUs (Intel Xeon).", "Together these used 28 vCPU-minutes."]}}